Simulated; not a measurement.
{"formula": "NaFeNbS3", "space_group": "P2_1/m", "property": "altermagnetism and spin splitting", "method": {"name": "r²SCAN", "program": "dft", "known_error": "Its classing of a given order agreed with a second analysis for all 137 antiferromagnets in our tests, so it is as sure as the calculated order and structure."}, "notes": ["These values belong to the calculated collinear order, which may well not be the real one, and another order would have others.", "In the calculated order, spins are parallel out to 2.55 Å, and opposed in all of the Fe–Nb pairs at 2.71 Å and in none of the Fe–Fe pairs at 3.50 Å. The real crystal's pattern can be another.", "The remaining notes are on the crystal's structure and ground state.", "r²SCAN's large moments can open a gap in a chalcogenide or pnictide of Fe, Co or Ni that is really a metal, as FeSe is, though a real gap may also be over twice as wide.", "r²SCAN can choose the wrong magnetic order, or give one to a crystal that really has none.", "r²SCAN puts the magnetic metals Cr, Fe and Co too low in energy beside many of their compounds, so this crystal's energy above the hull may be too high."], "caution": "The crystal's structure or ground state is in some doubt; see the notes after the results.", "structure": {"cell": {"a": 7.493, "b": 3.498, "c": 9.1, "beta": 110.64}, "sites": [["Na", "2e", 0.2409, 0.25, 0.2215], ["Fe", "2e", 0.4164, 0.25, 0.8962], ["Nb", "2e", 0.7986, 0.25, 0.3228], ["S", "2e", 0.4217, 0.25, 0.6496], ["S", "2e", 0.7532, 0.25, 0.0387], ["S", "2e", 0.9396, 0.25, 0.6295]], "relaxed_in": "r²SCAN", "starting_structure": "a calculated one from the Open Quantum Materials Database"}, "values": {"is_altermagnet": false, "largest_spin_moment_within_a_sphere_μB": 2.7}, "ground_state": {"method": "r²SCAN", "program": "dft", "energy_above_hull_meV_per_atom": 29, "magnetic_order": "antiferromagnetic", "kind_of_order_is_decided_in_this_method": false}, "notes_on_the_results": {"notes": ["It isn't an altermagnet, since a translation takes one spin's atoms to the other's, which makes the two spins' bands the same at every k-point. None of the orders that were searched is one.", "The remaining notes are on the crystal's structure and ground state.", "The magnetic order is undecided, since the lowest states are too close to rank with confidence.", "The gap depends on the order: in r²SCAN and on the same k-points, another state, with a net moment of 2.0 μB per formula unit, has no gap."]}}